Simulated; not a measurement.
{"material": "amorphous Y₀.₉B₀.₁O₁.₅ on 4H-SiC", "family": "amorphous insulators on GaN and silicon carbide", "design": {"channel": "4H-SiC", "host": "Y", "guest": "B", "share": 0.1, "nitrogen": 0}, "what": "one periodic stack of amorphous Y₀.₉B₀.₁O₁.₅ and 4H-SiC(0001), with two interfaces", "formula": "Y34B4C120H24O69Si120", "method": "Quenched from the melt with the learned potential PET-MAD, and partly relaxed in r²SCAN with the channel's inner planes held. The barriers use this stack's line-up, HSE06 edges for the channel, and dielectric-dependent PBE0 edges for the vibrating glass. The channel is two mirrored halves, whose backs are capped with hydrogen and face each other across a gap.", "check_against_measurements": {"summary": "Barriers for holes were compared with 18 photoemission values from three groups, mostly of simple oxides on GaN. A change of insulator within one group's values was 0.63 eV off, against 1.03 eV for predicting no change, but among the metal oxides alone it was hardly better than predicting no change. Barriers for electrons failed the same check (1.6 eV off, no better than no change), and oxynitrides, the interface's own dipole and the other properties are unchecked.", "properties": {"barrier for holes": {"bar": "missed, with an error in a change of 0.63 eV, where 0.5 was allowed and predicting no change gives 1.03", "least_change_taken_as_resolved": "0.65 eV"}}, "failed": {"barrier for electrons": "an error in a change of 1.63 eV, against a bar of 0.50 and 1.60 for predicting no change"}}, "known_limit": "Against 12 measured cases on GaN and SiC, ten of this method's conduction edges were within about 0.8 eV, as often high as low. MgO's was about 3 eV too low, and that of an oxide of Al and Ti 1.5 eV too high. So a change in the barrier for electrons between insulators was no better than predicting none.", "caveats": ["By our own rule, a cell is partly crystallised if its cations' strongest Bragg peak is over half a perfect crystal's. Glassy ones have 0.15 to 0.4 of it, and some lie between.", "The hybrid's gaps of these glasses can miss those of real films by about 2 eV either way. Silica's is 9.9 eV against a measured 8.9 (Afanas'ev and Stesmans, 2000), and MgO's barriers on GaN are 2.3 eV for holes and 0.1 for electrons, against a measured 1.2 and 2.8 (Supardan and colleagues, 2019)."], "quench_ps": 13.8, "partly_crystallised": false, "strongest_bragg_peak_of_the_cations": 0.391, "barriers_ev": {"electrons": 0.504, "holes": 2.306}, "r2scan_gap_at_one_k_point_ev": 1.396, "largest_force_left_ev_angstrom": 0.078, "structure_from_learned_potential": {"lattice_angstrom": [[9.228, 5.328, 0.0], [-9.228, 5.328, 0.0], [0.0, 0.0, 45.578]], "sites_fractional": [["Si", 0.0011, 0.5021, 0.5928], ["Si", 0.1675, 0.8417, 0.6014], ["Si", 0.0033, 0.0039, 0.6031], ["Si", 0.174, 0.3391, 0.6016], ["Si", 0.3312, 0.6696, 0.6011], ["Si", 0.3381, 0.1712, 0.6029], ["Si", 0.5012, 0.5027, 0.6028], ["Si", 0.6628, 0.8347, 0.6016], ["Si", 0.4981, 0.0001, 0.6023], ["Si", 0.667, 0.3326, 0.602], ["Si", 0.8344, 0.6716, 0.603], ["Si", 0.8375, 0.1707, 0.6012], ["C", 0.1658, 0.6716, 0.587], ["C", 0.3348, 0.0037, 0.5875], ["C", 0.169, 0.1693, 0.5883], ["C", 0.3369, 0.5048, 0.5874], ["C", 0.4982, 0.8347, 0.5872], ["C", 0.5033, 0.3374, 0.5882], ["C", 0.668, 0.6689, 0.5884], ["C", 0.8346, 0.0018, 0.5885], ["C", 0.6685, 0.1678, 0.5879], ["C", 0.833, 0.5026, 0.5881], ["C", 0.9987, 0.8361, 0.5879], ["C", 0.004, 0.336, 0.5868], ["Si", 0.1673, 0.6683, 0.5451], ["Si", 0.3337, 0.0011, 0.5464], ["Si", 0.1673, 0.1666, 0.5467], ["Si", 0.3348, 0.5007, 0.5463], ["Si", 0.5, 0.8336, 0.5462], ["Si", 0.5, 0.3337, 0.5466], ["Si", 0.6669, 0.6673, 0.5467], ["Si", 0.8335, 0.9999, 0.5466], ["Si", 0.6662, 0.1662, 0.5464], ["Si", 0.8323, 0.5006, 0.5455], ["Si", 0.9994, 0.8344, 0.5465], ["Si", 0.0007, 0.3329, 0.5451], ["C", 0.1667, 0.5, 0.5323], ["C", 0.3333, 0.8333, 0.5323], ["C", 0.1667, 1.0, 0.5323], ["C", 0.3333, 0.3333, 0.5323], ["C", 0.5, 0.6667, 0.5323], ["C", 0.5, 0.1667, 0.5323], ["C", 0.6667, 0.5, 0.5323], ["C", 0.8333, 0.8333, 0.5323], ["C", 0.6667, 1.0, 0.5323], ["C", 0.8333, 0.3333, 0.5323], ["C", 0.0, 0.6667, 0.5323], ["C", 0.0, 0.1667, 0.5323], ["Si", 0.1667, 0.5, 0.4908], ["Si", 0.3333, 0.8333, 0.4908], ["Si", 0.1667, 1.0, 0.4908], ["Si", 0.3333, 0.3333, 0.4908], ["Si", 0.5, 0.6667, 0.4908], ["Si", 0.5, 0.1667, 0.4908], ["Si", 0.6667, 0.5, 0.4908], ["Si", 0.8333, 0.8333, 0.4908], ["Si", 0.6667, 1.0, 0.4908], ["Si", 0.8333, 0.3333, 0.4908], ["Si", 0.0, 0.6667, 0.4908], ["Si", 0.0, 0.1667, 0.4908], ["C", 0.1667, 0.6667, 0.4769], ["C", 0.3333, 0.0, 0.4769], ["C", 0.1667, 0.1667, 0.4769], ["C", 0.3333, 0.5, 0.4769], ["C", 0.5, 0.8333, 0.4769], ["C", 0.5, 0.3333, 0.4769], ["C", 0.6667, 0.6667, 0.4769], ["C", 0.8333, 0.0, 0.4769], ["C", 0.6667, 0.1667, 0.4769], ["C", 0.8333, 0.5, 0.4769], ["C", 0.0, 0.8333, 0.4769], ["C", 0.0, 0.3333, 0.4769], ["Si", 0.1667, 0.6667, 0.4355], ["Si", 0.3333, 0.0, 0.4355], ["Si", 0.1667, 0.1667, 0.4355], ["Si", 0.3333, 0.5, 0.4355], ["Si", 0.5, 0.8333, 0.4355], ["Si", 0.5, 0.3333, 0.4355], ["Si", 0.6667, 0.6667, 0.4355], ["Si", 0.8333, 0.0, 0.4355], ["Si", 0.6667, 0.1667, 0.4355], ["Si", 0.8333, 0.5, 0.4355], ["Si", 0.0, 0.8333, 0.4355], ["Si", 0.0, 0.3333, 0.4355], ["C", 1.0, 0.5, 0.4218], ["C", 0.1667, 0.8333, 0.4218], ["C", 0.0, 0.0, 0.4218], ["C", 0.1667, 0.3333, 0.4218], ["C", 0.3333, 0.6667, 0.4218], ["C", 0.3333, 0.1667, 0.4218], ["C", 0.5, 0.5, 0.4218], ["C", 0.6667, 0.8333, 0.4218], ["C", 0.5, 1.0, 0.4218], ["C", 0.6667, 0.3333, 0.4218], ["C", 0.8333, 0.6667, 0.4218], ["C", 0.8333, 0.1667, 0.4218], ["Si", 1.0, 0.5, 0.3803], ["Si", 0.1667, 0.8333, 0.3803], ["Si", 0.0, 0.0, 0.3803], ["Si", 0.1667, 0.3333, 0.3803], ["Si", 0.3333, 0.6667, 0.3803], ["Si", 0.3333, 0.1667, 0.3803], ["Si", 0.5, 0.5, 0.3803], ["Si", 0.6667, 0.8333, 0.3803], ["Si", 0.5, 1.0, 0.3803], ["Si", 0.6667, 0.3333, 0.3803], ["Si", 0.8333, 0.6667, 0.3803], ["Si", 0.8333, 0.1667, 0.3803], ["C", 0.1667, 0.6667, 0.3664], ["C", 0.3333, 0.0, 0.3664], ["C", 0.1667, 0.1667, 0.3664], ["C", 0.3333, 0.5, 0.3664], ["C", 0.5, 0.8333, 0.3664], ["C", 0.5, 0.3333, 0.3664], ["C", 0.6667, 0.6667, 0.3664], ["C", 0.8333, 0.0, 0.3664], ["C", 0.6667, 0.1667, 0.3664], ["C", 0.8333, 0.5, 0.3664], ["C", 0.0, 0.8333, 0.3664], ["C", 0.0, 0.3333, 0.3664], ["H", 0.1667, 0.6667, 0.343], ["H", 0.3333, 0.0, 0.343], ["H", 0.1667, 0.1667, 0.343], ["H", 0.3333, 0.5, 0.343], ["H", 0.5, 0.8333, 0.343], ["H", 0.5, 0.3333, 0.343], ["H", 0.6667, 0.6667, 0.343], ["H", 0.8333, 0.0, 0.343], ["H", 0.6667, 0.1667, 0.343], ["H", 0.8333, 0.5, 0.343], ["H", 0.0, 0.8333, 0.343], ["H", 0.0, 0.3333, 0.343], ["Si", 0.0016, 0.5045, 0.9986], ["Si", 0.1646, 0.8356, 0.0014], ["Si", 0.0011, 0.9988, 0.0005], ["Si", 0.164, 0.3326, 0.9986], ["Si", 0.3324, 0.6704, 0.9988], ["Si", 0.3309, 0.1657, 0.9991], ["Si", 0.4972, 0.4952, 0.9994], ["Si", 0.6643, 0.833, 0.9973], ["Si", 0.4996, 0.9996, 0.0005], ["Si", 0.6738, 0.3422, 0.9988], ["Si", 0.8392, 0.6737, 0.0016], ["Si", 0.8349, 0.171, 0.9995], ["C", 0.1672, 0.6697, 0.0134], ["C", 0.3328, 0.0012, 0.0136], ["C", 0.1661, 0.1677, 0.0132], ["C", 0.3316, 0.5011, 0.0125], ["C", 0.5002, 0.8331, 0.0136], ["C", 0.5003, 0.331, 0.0132], ["C", 0.666, 0.6666, 0.0122], ["C", 0.8331, 0.0004, 0.0122], ["C", 0.6675, 0.1703, 0.0129], ["C", 0.8369, 0.5053, 0.0139], ["C", 0.0018, 0.837, 0.0159], ["C", 0.0008, 0.3366, 0.0133], ["Si", 0.1668, 0.6669, 0.055], ["Si", 0.3333, 0.0004, 0.0552], ["Si", 0.1666, 0.167, 0.055], ["Si", 0.3328, 0.5003, 0.0545], ["Si", 0.5002, 0.8329, 0.0549], ["Si", 0.5, 0.3326, 0.0548], ["Si", 0.6662, 0.6668, 0.0546], ["Si", 0.833, 0.9999, 0.0546], ["Si", 0.6669, 0.1676, 0.0548], ["Si", 0.8339, 0.5006, 0.0552], ["Si", 0.0003, 0.834, 0.0563], ["Si", 0.0003, 0.334, 0.0548], ["C", 0.1667, 0.5, 0.0689], ["C", 0.3333, 0.8333, 0.0689], ["C", 0.1667, 1.0, 0.0689], ["C", 0.3333, 0.3333, 0.0689], ["C", 0.5, 0.6667, 0.0689], ["C", 0.5, 0.1667, 0.0689], ["C", 0.6667, 0.5, 0.0689], ["C", 0.8333, 0.8333, 0.0689], ["C", 0.6667, 1.0, 0.0689], ["C", 0.8333, 0.3333, 0.0689], ["C", 0.0, 0.6667, 0.0689], ["C", 0.0, 0.1667, 0.0689], ["Si", 0.1667, 0.5, 0.1105], ["Si", 0.3333, 0.8333, 0.1105], ["Si", 0.1667, 1.0, 0.1105], ["Si", 0.3333, 0.3333, 0.1105], ["Si", 0.5, 0.6667, 0.1105], ["Si", 0.5, 0.1667, 0.1105], ["Si", 0.6667, 0.5, 0.1105], ["Si", 0.8333, 0.8333, 0.1105], ["Si", 0.6667, 1.0, 0.1105], ["Si", 0.8333, 0.3333, 0.1105], ["Si", 0.0, 0.6667, 0.1105], ["Si", 0.0, 0.1667, 0.1105], ["C", 0.1667, 0.6667, 0.1243], ["C", 0.3333, 0.0, 0.1243], ["C", 0.1667, 0.1667, 0.1243], ["C", 0.3333, 0.5, 0.1243], ["C", 0.5, 0.8333, 0.1243], ["C", 0.5, 0.3333, 0.1243], ["C", 0.6667, 0.6667, 0.1243], ["C", 0.8333, 0.0, 0.1243], ["C", 0.6667, 0.1667, 0.1243], ["C", 0.8333, 0.5, 0.1243], ["C", 0.0, 0.8333, 0.1243], ["C", 0.0, 0.3333, 0.1243], ["Si", 0.1667, 0.6667, 0.1657], ["Si", 0.3333, 0.0, 0.1657], ["Si", 0.1667, 0.1667, 0.1657], ["Si", 0.3333, 0.5, 0.1657], ["Si", 0.5, 0.8333, 0.1657], ["Si", 0.5, 0.3333, 0.1657], ["Si", 0.6667, 0.6667, 0.1657], ["Si", 0.8333, 0.0, 0.1657], ["Si", 0.6667, 0.1667, 0.1657], ["Si", 0.8333, 0.5, 0.1657], ["Si", 0.0, 0.8333, 0.1657], ["Si", 0.0, 0.3333, 0.1657], ["C", 1.0, 0.5, 0.1794], ["C", 0.1667, 0.8333, 0.1794], ["C", 0.0, 0.0, 0.1794], ["C", 0.1667, 0.3333, 0.1794], ["C", 0.3333, 0.6667, 0.1794], ["C", 0.3333, 0.1667, 0.1794], ["C", 0.5, 0.5, 0.1794], ["C", 0.6667, 0.8333, 0.1794], ["C", 0.5, 1.0, 0.1794], ["C", 0.6667, 0.3333, 0.1794], ["C", 0.8333, 0.6667, 0.1794], ["C", 0.8333, 0.1667, 0.1794], ["Si", 1.0, 0.5, 0.221], ["Si", 0.1667, 0.8333, 0.221], ["Si", 0.0, 0.0, 0.221], ["Si", 0.1667, 0.3333, 0.221], ["Si", 0.3333, 0.6667, 0.221], ["Si", 0.3333, 0.1667, 0.221], ["Si", 0.5, 0.5, 0.221], ["Si", 0.6667, 0.8333, 0.221], ["Si", 0.5, 1.0, 0.221], ["Si", 0.6667, 0.3333, 0.221], ["Si", 0.8333, 0.6667, 0.221], ["Si", 0.8333, 0.1667, 0.221], ["C", 0.1667, 0.6667, 0.2348], ["C", 0.3333, 0.0, 0.2348], ["C", 0.1667, 0.1667, 0.2348], ["C", 0.3333, 0.5, 0.2348], ["C", 0.5, 0.8333, 0.2348], ["C", 0.5, 0.3333, 0.2348], ["C", 0.6667, 0.6667, 0.2348], ["C", 0.8333, 0.0, 0.2348], ["C", 0.6667, 0.1667, 0.2348], ["C", 0.8333, 0.5, 0.2348], ["C", 0.0, 0.8333, 0.2348], ["C", 0.0, 0.3333, 0.2348], ["H", 0.1667, 0.6667, 0.2583], ["H", 0.3333, 0.0, 0.2583], ["H", 0.1667, 0.1667, 0.2583], ["H", 0.3333, 0.5, 0.2583], ["H", 0.5, 0.8333, 0.2583], ["H", 0.5, 0.3333, 0.2583], ["H", 0.6667, 0.6667, 0.2583], ["H", 0.8333, 0.0, 0.2583], ["H", 0.6667, 0.1667, 0.2583], ["H", 0.8333, 0.5, 0.2583], ["H", 0.0, 0.8333, 0.2583], ["H", 0.0, 0.3333, 0.2583], ["O", 0.6921, 0.369, 0.963], ["Y", 0.6746, 0.1492, 0.6644], ["O", 0.6584, 0.8362, 0.9616], ["O", 0.85, 0.2551, 0.7473], ["O", 0.3354, 0.1041, 0.7198], ["O", 0.3368, 0.1696, 0.8365], ["O", 0.1453, 0.8404, 0.9648], ["Y", 0.4834, 0.9593, 0.796], ["B", 0.7714, 0.5313, 0.7839], ["O", 0.5039, 0.5081, 0.6389], ["Y", 0.2605, 0.3085, 0.8649], ["Y", 0.0423, 0.2794, 0.6729], ["Y", 0.7837, 0.847, 0.8014], ["O", 0.8504, 0.5053, 0.8041], ["O", 0.7293, 0.8588, 0.8493], ["O", 0.0703, 0.0732, 0.8793], ["O", 0.2667, 0.4604, 0.6994], ["O", 0.1163, 0.1523, 0.6972], ["O", 0.0006, 0.4582, 0.6817], ["O", 0.8355, 0.6635, 0.6393], ["O", 0.4606, 0.4934, 0.8383], ["Y", 0.114, 0.6727, 0.7956], ["O", 0.7489, 0.4717, 0.7564], ["Y", 0.1938, 0.0781, 0.8006], ["O", 0.3193, 0.1591, 0.9627], ["O", 0.259, 0.8842, 0.8866], ["O", 0.6383, 0.693, 0.6909], ["Y", 0.39, 0.5545, 0.9324], ["Y", 0.6422, 0.4642, 0.6722], ["O", 0.7805, 0.8487, 0.7521], ["Y", 0.0246, 0.6631, 0.6657], ["O", 0.6398, 0.328, 0.8533], ["Y", 0.2729, 0.8571, 0.7317], ["O", 0.8356, 0.1776, 0.9635], ["O", 0.6938, 0.5992, 0.791], ["O", 0.6789, 0.2905, 0.699], ["O", 0.4712, 0.9547, 0.843], ["Y", 0.3245, 0.8592, 0.9315], ["Y", 0.5518, 0.2252, 0.7386], ["Y", 0.2903, 0.2967, 0.7286], ["Y", 0.0484, 0.8539, 0.87], ["O", 0.1622, 0.8455, 0.6366], ["O", 0.8574, 0.1881, 0.6367], ["O", 0.5879, 0.2073, 0.7889], ["O", 0.352, 0.7042, 0.7121], ["O", 0.5298, 0.0913, 0.9144], ["O", 0.005, 0.8282, 0.9224], ["O", 0.7291, 0.0243, 0.7926], ["Y", 0.9904, 0.353, 0.9309], ["O", 0.52, 0.9939, 0.7435], ["O", 0.1988, 0.3741, 0.9078], ["Y", 0.4553, 0.1094, 0.8711], ["O", 0.4853, 0.4731, 0.9641], ["O", 0.9031, 0.4607, 0.9037], ["O", 0.1912, 0.4737, 0.8466], ["Y", 0.307, 0.4912, 0.798], ["Y", 0.677, 0.0156, 0.9343], ["B", 0.3072, 0.5671, 0.7216], ["Y", 0.8752, 0.4779, 0.8577], ["O", 0.6498, 0.8287, 0.6374], ["O", 0.4921, 0.9896, 0.965], ["O", 0.1783, 0.3501, 0.6365], ["O", 0.9214, 0.2993, 0.8411], ["Y", 0.5048, 0.288, 0.935], ["O", 0.1024, 0.2398, 0.8256], ["O", 0.833, 0.6556, 0.8749], ["Y", 0.6929, 0.6316, 0.7328], ["O", 0.865, 0.1345, 0.9055], ["O", 0.0116, 0.975, 0.964], ["O", 0.5015, 0.0029, 0.6376], ["O", 0.3112, 0.6719, 0.6359], ["O", 0.0017, 0.5092, 0.9632], ["Y", 0.8211, 0.5864, 0.9246], ["O", 0.6799, 0.337, 0.6377], ["O", 0.0047, 0.0009, 0.6394], ["O", 0.8769, 0.7105, 0.966], ["Y", 0.2113, 0.0413, 0.6727], ["O", 0.5863, 0.5277, 0.9111], ["Y", 0.9136, 0.4638, 0.7242], ["Y", 0.3101, 0.7354, 0.8584], ["O", 0.4229, 0.7344, 0.9018], ["O", 0.3172, 0.5208, 0.7492], ["Y", 0.8909, 0.0855, 0.8609], ["O", 0.8367, 0.6025, 0.6998], ["Y", 0.8236, 0.2662, 0.7937], ["Y", 0.6261, 0.646, 0.8698], ["O", 0.5157, 0.4136, 0.7167], ["O", 0.9927, 0.9111, 0.819], ["Y", 0.5328, 0.3492, 0.8154], ["O", 0.3394, 0.7125, 0.8051], ["O", 0.2557, 0.9191, 0.782], ["O", 0.087, 0.6465, 0.7488], ["O", 0.7904, 0.0534, 0.6907], ["B", 0.0108, 0.8407, 0.9535], ["Y", 0.1443, 0.1464, 0.9276], ["Y", 0.4324, 0.6367, 0.6678], ["O", 0.1385, 0.8355, 0.6948], ["B", 0.0719, 0.3639, 0.8293], ["O", 0.1546, 0.3209, 0.9625], ["Y", 0.7367, 0.0216, 0.7384], ["Y", 0.8137, 0.8814, 0.6692], ["O", 0.0872, 0.6888, 0.8443], ["O", 0.0732, 0.4278, 0.7995], ["O", 0.344, 0.2159, 0.9004], ["O", 0.3474, 0.1766, 0.6381], ["O", 0.3265, 0.677, 0.9625], ["O", 0.3377, 0.2941, 0.7787]]}, "structure_after_r2scan": {"lattice_angstrom": [[9.228, 5.328, 0.0], [-9.228, 5.328, 0.0], [0.0, 0.0, 45.578]], "sites_fractional": [["Si", 0.001, 0.4991, 0.5924], ["Si", 0.1655, 0.8371, 0.6016], ["Si", 0.0015, 0.0012, 0.6033], ["Si", 0.1751, 0.3383, 0.602], ["Si", 0.3313, 0.6675, 0.6013], ["Si", 0.3367, 0.168, 0.6036], ["Si", 0.5018, 0.499, 0.6023], ["Si", 0.6617, 0.8315, 0.6015], ["Si", 0.4965, 0.9969, 0.6024], ["Si", 0.6676, 0.3287, 0.602], ["Si", 0.8339, 0.6691, 0.6029], ["Si", 0.837, 0.1666, 0.6008], ["C", 0.1658, 0.6689, 0.587], ["C", 0.3331, 0.0007, 0.5879], ["C", 0.1684, 0.1677, 0.5889], ["C", 0.3374, 0.5031, 0.5876], ["C", 0.4976, 0.8326, 0.5873], ["C", 0.5028, 0.3332, 0.5884], ["C", 0.6676, 0.6664, 0.5882], ["C", 0.8336, 0.9984, 0.5882], ["C", 0.6679, 0.1645, 0.5879], ["C", 0.8329, 0.5002, 0.5883], ["C", 0.9985, 0.8342, 0.588], ["C", 0.004, 0.3335, 0.587], ["Si", 0.1672, 0.6678, 0.545], ["Si", 0.3331, 0.0006, 0.5466], ["Si", 0.1673, 0.1665, 0.547], ["Si", 0.335, 0.5005, 0.5464], ["Si", 0.4998, 0.8331, 0.5463], ["Si", 0.4998, 0.3325, 0.5468], ["Si", 0.667, 0.6669, 0.5466], ["Si", 0.8331, 0.999, 0.5466], ["Si", 0.6658, 0.1653, 0.5464], ["Si", 0.8324, 0.5003, 0.5454], ["Si", 0.9993, 0.8342, 0.5466], ["Si", 0.0009, 0.3325, 0.5451], ["C", 0.1667, 0.5, 0.5323], ["C", 0.3333, 0.8333, 0.5323], ["C", 0.1667, 1.0, 0.5323], ["C", 0.3333, 0.3333, 0.5323], ["C", 0.5, 0.6667, 0.5323], ["C", 0.5, 0.1667, 0.5323], ["C", 0.6667, 0.5, 0.5323], ["C", 0.8333, 0.8333, 0.5323], ["C", 0.6667, 1.0, 0.5323], ["C", 0.8333, 0.3333, 0.5323], ["C", 0.0, 0.6667, 0.5323], ["C", 0.0, 0.1667, 0.5323], ["Si", 0.1667, 0.5, 0.4908], ["Si", 0.3333, 0.8333, 0.4908], ["Si", 0.1667, 1.0, 0.4908], ["Si", 0.3333, 0.3333, 0.4908], ["Si", 0.5, 0.6667, 0.4908], ["Si", 0.5, 0.1667, 0.4908], ["Si", 0.6667, 0.5, 0.4908], ["Si", 0.8333, 0.8333, 0.4908], ["Si", 0.6667, 1.0, 0.4908], ["Si", 0.8333, 0.3333, 0.4908], ["Si", 0.0, 0.6667, 0.4908], ["Si", 0.0, 0.1667, 0.4908], ["C", 0.1667, 0.6667, 0.4769], ["C", 0.3333, 0.0, 0.4769], ["C", 0.1667, 0.1667, 0.4769], ["C", 0.3333, 0.5, 0.4769], ["C", 0.5, 0.8333, 0.4769], ["C", 0.5, 0.3333, 0.4769], ["C", 0.6667, 0.6667, 0.4769], ["C", 0.8333, 0.0, 0.4769], ["C", 0.6667, 0.1667, 0.4769], ["C", 0.8333, 0.5, 0.4769], ["C", 0.0, 0.8333, 0.4769], ["C", 0.0, 0.3333, 0.4769], ["Si", 0.1667, 0.6667, 0.4355], ["Si", 0.3333, 0.0, 0.4355], ["Si", 0.1667, 0.1667, 0.4355], ["Si", 0.3333, 0.5, 0.4355], ["Si", 0.5, 0.8333, 0.4355], ["Si", 0.5, 0.3333, 0.4355], ["Si", 0.6667, 0.6667, 0.4355], ["Si", 0.8333, 0.0, 0.4355], ["Si", 0.6667, 0.1667, 0.4355], ["Si", 0.8333, 0.5, 0.4355], ["Si", 0.0, 0.8333, 0.4355], ["Si", 0.0, 0.3333, 0.4355], ["C", 1.0, 0.5, 0.4218], ["C", 0.1667, 0.8333, 0.4218], ["C", 0.0, 0.0, 0.4218], ["C", 0.1667, 0.3333, 0.4218], ["C", 0.3333, 0.6667, 0.4218], ["C", 0.3333, 0.1667, 0.4218], ["C", 0.5, 0.5, 0.4218], ["C", 0.6667, 0.8333, 0.4218], ["C", 0.5, 1.0, 0.4218], ["C", 0.6667, 0.3333, 0.4218], ["C", 0.8333, 0.6667, 0.4218], ["C", 0.8333, 0.1667, 0.4218], ["Si", 1.0, 0.5, 0.3803], ["Si", 0.1667, 0.8333, 0.3803], ["Si", 0.0, 0.0, 0.3803], ["Si", 0.1667, 0.3333, 0.3803], ["Si", 0.3333, 0.6667, 0.3803], ["Si", 0.3333, 0.1667, 0.3803], ["Si", 0.5, 0.5, 0.3803], ["Si", 0.6667, 0.8333, 0.3803], ["Si", 0.5, 1.0, 0.3803], ["Si", 0.6667, 0.3333, 0.3803], ["Si", 0.8333, 0.6667, 0.3803], ["Si", 0.8333, 0.1667, 0.3803], ["C", 0.1667, 0.6667, 0.3664], ["C", 0.3333, 0.0, 0.3664], ["C", 0.1667, 0.1667, 0.3664], ["C", 0.3333, 0.5, 0.3664], ["C", 0.5, 0.8333, 0.3664], ["C", 0.5, 0.3333, 0.3664], ["C", 0.6667, 0.6667, 0.3664], ["C", 0.8333, 0.0, 0.3664], ["C", 0.6667, 0.1667, 0.3664], ["C", 0.8333, 0.5, 0.3664], ["C", 0.0, 0.8333, 0.3664], ["C", 0.0, 0.3333, 0.3664], ["H", 0.1667, 0.6667, 0.343], ["H", 0.3333, 0.0, 0.343], ["H", 0.1667, 0.1667, 0.343], ["H", 0.3333, 0.5, 0.343], ["H", 0.5, 0.8333, 0.343], ["H", 0.5, 0.3333, 0.343], ["H", 0.6667, 0.6667, 0.343], ["H", 0.8333, 0.0, 0.343], ["H", 0.6667, 0.1667, 0.343], ["H", 0.8333, 0.5, 0.343], ["H", 0.0, 0.8333, 0.343], ["H", 0.0, 0.3333, 0.343], ["Si", 0.9983, 0.5009, 0.9979], ["Si", 0.1628, 0.8324, 0.0019], ["Si", 0.9988, 0.9956, 0.0011], ["Si", 0.1645, 0.3328, 0.9992], ["Si", 0.3311, 0.6666, 0.9996], ["Si", 0.3284, 0.1638, 0.9989], ["Si", 0.4982, 0.4952, 0.9997], ["Si", 0.6629, 0.8305, 0.9984], ["Si", 0.4959, 0.9962, 0.0003], ["Si", 0.6698, 0.3375, 0.9989], ["Si", 0.8367, 0.6708, 0.0018], ["Si", 0.8325, 0.1668, 0.0001], ["C", 0.1646, 0.6658, 0.0133], ["C", 0.3308, 0.9993, 0.0136], ["C", 0.1642, 0.1659, 0.0132], ["C", 0.332, 0.4994, 0.0131], ["C", 0.4984, 0.8314, 0.0138], ["C", 0.4985, 0.3291, 0.0131], ["C", 0.6656, 0.6653, 0.0129], ["C", 0.8321, 0.9983, 0.0128], ["C", 0.665, 0.1667, 0.0128], ["C", 0.8342, 0.5019, 0.0135], ["C", 0.9999, 0.8339, 0.0161], ["C", 0.9989, 0.3344, 0.013], ["Si", 0.166, 0.666, 0.055], ["Si", 0.333, 0.0001, 0.0552], ["Si", 0.1663, 0.1667, 0.055], ["Si", 0.333, 0.5, 0.0548], ["Si", 0.4997, 0.8326, 0.055], ["Si", 0.4996, 0.3321, 0.0547], ["Si", 0.6661, 0.6664, 0.0548], ["Si", 0.833, 0.9995, 0.0548], ["Si", 0.6662, 0.1668, 0.0547], ["Si", 0.8335, 0.5, 0.055], ["Si", 0.0001, 0.8335, 0.0564], ["Si", 0.9999, 0.3339, 0.0547], ["C", 0.1667, 0.5, 0.0689], ["C", 0.3333, 0.8333, 0.0689], ["C", 0.1667, 1.0, 0.0689], ["C", 0.3333, 0.3333, 0.0689], ["C", 0.5, 0.6667, 0.0689], ["C", 0.5, 0.1667, 0.0689], ["C", 0.6667, 0.5, 0.0689], ["C", 0.8333, 0.8333, 0.0689], ["C", 0.6667, 1.0, 0.0689], ["C", 0.8333, 0.3333, 0.0689], ["C", 0.0, 0.6667, 0.0689], ["C", 0.0, 0.1667, 0.0689], ["Si", 0.1667, 0.5, 0.1105], ["Si", 0.3333, 0.8333, 0.1105], ["Si", 0.1667, 1.0, 0.1105], ["Si", 0.3333, 0.3333, 0.1105], ["Si", 0.5, 0.6667, 0.1105], ["Si", 0.5, 0.1667, 0.1105], ["Si", 0.6667, 0.5, 0.1105], ["Si", 0.8333, 0.8333, 0.1105], ["Si", 0.6667, 1.0, 0.1105], ["Si", 0.8333, 0.3333, 0.1105], ["Si", 0.0, 0.6667, 0.1105], ["Si", 0.0, 0.1667, 0.1105], ["C", 0.1667, 0.6667, 0.1243], ["C", 0.3333, 0.0, 0.1243], ["C", 0.1667, 0.1667, 0.1243], ["C", 0.3333, 0.5, 0.1243], ["C", 0.5, 0.8333, 0.1243], ["C", 0.5, 0.3333, 0.1243], ["C", 0.6667, 0.6667, 0.1243], ["C", 0.8333, 0.0, 0.1243], ["C", 0.6667, 0.1667, 0.1243], ["C", 0.8333, 0.5, 0.1243], ["C", 0.0, 0.8333, 0.1243], ["C", 0.0, 0.3333, 0.1243], ["Si", 0.1667, 0.6667, 0.1657], ["Si", 0.3333, 0.0, 0.1657], ["Si", 0.1667, 0.1667, 0.1657], ["Si", 0.3333, 0.5, 0.1657], ["Si", 0.5, 0.8333, 0.1657], ["Si", 0.5, 0.3333, 0.1657], ["Si", 0.6667, 0.6667, 0.1657], ["Si", 0.8333, 0.0, 0.1657], ["Si", 0.6667, 0.1667, 0.1657], ["Si", 0.8333, 0.5, 0.1657], ["Si", 0.0, 0.8333, 0.1657], ["Si", 0.0, 0.3333, 0.1657], ["C", 1.0, 0.5, 0.1794], ["C", 0.1667, 0.8333, 0.1794], ["C", 0.0, 0.0, 0.1794], ["C", 0.1667, 0.3333, 0.1794], ["C", 0.3333, 0.6667, 0.1794], ["C", 0.3333, 0.1667, 0.1794], ["C", 0.5, 0.5, 0.1794], ["C", 0.6667, 0.8333, 0.1794], ["C", 0.5, 1.0, 0.1794], ["C", 0.6667, 0.3333, 0.1794], ["C", 0.8333, 0.6667, 0.1794], ["C", 0.8333, 0.1667, 0.1794], ["Si", 1.0, 0.5, 0.221], ["Si", 0.1667, 0.8333, 0.221], ["Si", 0.0, 0.0, 0.221], ["Si", 0.1667, 0.3333, 0.221], ["Si", 0.3333, 0.6667, 0.221], ["Si", 0.3333, 0.1667, 0.221], ["Si", 0.5, 0.5, 0.221], ["Si", 0.6667, 0.8333, 0.221], ["Si", 0.5, 1.0, 0.221], ["Si", 0.6667, 0.3333, 0.221], ["Si", 0.8333, 0.6667, 0.221], ["Si", 0.8333, 0.1667, 0.221], ["C", 0.1667, 0.6667, 0.2348], ["C", 0.3333, 0.0, 0.2348], ["C", 0.1667, 0.1667, 0.2348], ["C", 0.3333, 0.5, 0.2348], ["C", 0.5, 0.8333, 0.2348], ["C", 0.5, 0.3333, 0.2348], ["C", 0.6667, 0.6667, 0.2348], ["C", 0.8333, 0.0, 0.2348], ["C", 0.6667, 0.1667, 0.2348], ["C", 0.8333, 0.5, 0.2348], ["C", 0.0, 0.8333, 0.2348], ["C", 0.0, 0.3333, 0.2348], ["H", 0.1667, 0.6667, 0.2583], ["H", 0.3333, 0.0, 0.2583], ["H", 0.1667, 0.1667, 0.2583], ["H", 0.3333, 0.5, 0.2583], ["H", 0.5, 0.8333, 0.2583], ["H", 0.5, 0.3333, 0.2583], ["H", 0.6667, 0.6667, 0.2583], ["H", 0.8333, 0.0, 0.2583], ["H", 0.6667, 0.1667, 0.2583], ["H", 0.8333, 0.5, 0.2583], ["H", 0.0, 0.8333, 0.2583], ["H", 0.0, 0.3333, 0.2583], ["O", 0.6839, 0.3566, 0.9628], ["Y", 0.6759, 0.1305, 0.664], ["O", 0.6576, 0.8333, 0.9629], ["O", 0.8259, 0.2176, 0.7467], ["O", 0.3282, 0.0721, 0.7194], ["O", 0.3203, 0.1298, 0.8353], ["O", 0.1412, 0.8327, 0.9653], ["Y", 0.47, 0.9218, 0.7961], ["B", 0.7603, 0.4958, 0.7843], ["O", 0.5036, 0.4972, 0.6383], ["Y", 0.2397, 0.2711, 0.8641], ["Y", 0.0372, 0.2491, 0.6716], ["Y", 0.7658, 0.8048, 0.8026], ["O", 0.8445, 0.4719, 0.8034], ["O", 0.7206, 0.8018, 0.851], ["O", 0.0551, 0.0407, 0.8774], ["O", 0.2561, 0.4275, 0.6995], ["O", 0.1102, 0.1228, 0.697], ["O", 0.9923, 0.4294, 0.6813], ["O", 0.8338, 0.6613, 0.6393], ["O", 0.4294, 0.4485, 0.836], ["Y", 0.0998, 0.6391, 0.7957], ["O", 0.7351, 0.4394, 0.7564], ["Y", 0.1764, 0.0377, 0.7995], ["O", 0.3151, 0.1558, 0.9625], ["O", 0.2506, 0.8604, 0.886], ["O", 0.6236, 0.6614, 0.6905], ["Y", 0.365, 0.5224, 0.9344], ["Y", 0.626, 0.4363, 0.6719], ["O", 0.7628, 0.8104, 0.7529], ["Y", 0.0145, 0.6372, 0.6649], ["O", 0.6294, 0.3454, 0.8534], ["Y", 0.2589, 0.8224, 0.7316], ["O", 0.8316, 0.1679, 0.9639], ["O", 0.6803, 0.5599, 0.7931], ["O", 0.6692, 0.2631, 0.6987], ["O", 0.4646, 0.9237, 0.8433], ["Y", 0.3133, 0.8348, 0.9322], ["Y", 0.5448, 0.1905, 0.7383], ["Y", 0.2816, 0.2643, 0.7284], ["Y", 0.0392, 0.825, 0.8697], ["O", 0.1541, 0.8311, 0.637], ["O", 0.8587, 0.18, 0.6362], ["O", 0.5737, 0.1709, 0.7898], ["O", 0.338, 0.6703, 0.7124], ["O", 0.5301, 0.0746, 0.9123], ["O", 0.0085, 0.8268, 0.9229], ["O", 0.7147, 0.9861, 0.7932], ["Y", 0.9873, 0.3279, 0.9317], ["O", 0.5069, 0.9579, 0.7439], ["O", 0.187, 0.3352, 0.9076], ["Y", 0.4383, 0.0766, 0.8707], ["O", 0.4911, 0.4788, 0.9644], ["O", 0.8905, 0.4198, 0.9041], ["O", 0.1607, 0.4315, 0.8478], ["Y", 0.2849, 0.453, 0.7983], ["Y", 0.673, 0.0031, 0.9354], ["B", 0.2951, 0.5334, 0.7218], ["Y", 0.8745, 0.4484, 0.8582], ["O", 0.6483, 0.8232, 0.6372], ["O", 0.4847, 0.9848, 0.9645], ["O", 0.1845, 0.3547, 0.6373], ["O", 0.8943, 0.253, 0.8409], ["Y", 0.4981, 0.2605, 0.9334], ["O", 0.0809, 0.2007, 0.8253], ["O", 0.8438, 0.6233, 0.8786], ["Y", 0.6837, 0.6007, 0.7319], ["O", 0.8641, 0.1034, 0.9067], ["O", 0.0059, 0.9668, 0.9648], ["O", 0.4964, 0.9977, 0.6377], ["O", 0.3103, 0.6674, 0.6363], ["O", 0.9923, 0.5, 0.9619], ["Y", 0.8245, 0.5544, 0.9279], ["O", 0.683, 0.3283, 0.6377], ["O", 0.9998, 0.9979, 0.6397], ["O", 0.8733, 0.7027, 0.9659], ["Y", 0.2086, 0.0153, 0.6722], ["O", 0.5863, 0.4829, 0.9108], ["Y", 0.9003, 0.4309, 0.7233], ["Y", 0.2993, 0.7041, 0.8593], ["O", 0.3782, 0.6958, 0.9043], ["O", 0.3031, 0.4861, 0.7494], ["Y", 0.8661, 0.0402, 0.8618], ["O", 0.8258, 0.5716, 0.6989], ["Y", 0.8077, 0.2288, 0.7934], ["Y", 0.6266, 0.5657, 0.8672], ["O", 0.5063, 0.3817, 0.7169], ["O", 0.9787, 0.8676, 0.8175], ["Y", 0.5084, 0.3132, 0.8128], ["O", 0.3251, 0.6765, 0.8055], ["O", 0.2433, 0.8825, 0.7819], ["O", 0.0716, 0.6132, 0.7487], ["O", 0.7821, 0.0241, 0.6906], ["B", 0.0061, 0.832, 0.9541], ["Y", 0.1273, 0.1084, 0.9254], ["Y", 0.4111, 0.6011, 0.667], ["O", 0.1253, 0.805, 0.6947], ["B", 0.0483, 0.3212, 0.8296], ["O", 0.1619, 0.3311, 0.963], ["Y", 0.7216, 0.9831, 0.7379], ["Y", 0.8044, 0.8497, 0.668], ["O", 0.0788, 0.6579, 0.8445], ["O", 0.0529, 0.3888, 0.7999], ["O", 0.329, 0.1772, 0.8991], ["O", 0.3432, 0.17, 0.6391], ["O", 0.3234, 0.6669, 0.9633], ["O", 0.3187, 0.2556, 0.7782]]}, "definitions": "The barrier for holes is the channel's valence edge less the insulator's, and that for electrons is the insulator's conduction edge less the channel's. By our own rule, the glass's valence edge passes over one filled level for every 20 anions, which in oxides usually puts it 0.2 to 0.7 eV under the highest, and with nitrogen can put it further. Its conduction edge passes over up to as many empty levels that are spread over fewer than ten atoms.", "run_times": ["r²SCAN and HSE06 on the channel's crystal (8 atoms): 8 s on 16 vCPUs (Intel Xeon).", "melt, quench and vibrations of the glass with PET-MAD, 6 runs (100 atoms): 1,810 to 1,949 s each on 4 vCPUs (AMD EPYC).", "r²SCAN relaxation of the glass in the DFT code, 6 runs (100 atoms): 137 to 576 s each on 16 vCPUs (Intel Xeon).", "levels of the glass in the DFT code, once with HSE06 and twice with dielectric-dependent PBE0, 6 runs (100 atoms): 255 to 721 s each on 16 vCPUs (Intel Xeon).", "melt and quench of the insulator on the channel with PET-MAD, 10 runs (275 atoms): 1,012 to 1,411 s each on 16 vCPUs (AMD EPYC, Intel Xeon).", "r²SCAN relaxation of the stack in the DFT code, 10 runs (371 atoms): 254 to 728 s each on 16 vCPUs (Intel Xeon)."]}